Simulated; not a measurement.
{"material": "amorphous SiO₂/largely crystalline HfO₂ with an oxide layer of 75% Ge and 25% Dy", "family": "dipole layers between amorphous silica and largely crystalline hafnia", "design": {"dopant": "Dy", "codopant": "Ge", "share": 75}, "added_cations_1e14_per_cm2": {"Dy": 1.81, "Ge": 5.44}, "method": "Learned potentials made this structure. NEP89 quenched the two films, and PET-MAD relaxed them, and then, with every mass set to 25 u, melted the middle of the stack at 5000 K, held it at 3200 K for 4.5 ps, cooled it to 1400 K in 9 ps and then to 100 K, and relaxed it. r²SCAN in our DFT code at 500 eV (PAW, Γ point, dipole correction) then relaxed it for up to 12 steps, towards 0.12 eV/Å. Atoms tagged 0 stayed where the potentials put them, and those tagged 2 moved as one body. The undoped stacks' and crystalline oxides' values were calculated beforehand in our DFT code, with the same PAW files. A threshold shift is the vacuum step of a blank, which is the same stack with a layer of HfO₂, less this stack's. The learned potential is poor for open 4f shells, so it melted Y in place of Dy, and only the DFT relaxation tells the two apart. There Dy is trivalent, with its 4f electrons held in the core, so their levels are left out of the gap.", "check_against_measurements": "This method missed its check: for six elements, differences between mean shifts were 0.32 V off, where 0.25 was allowed and predicting no change gives 0.44. That supports a large change's direction, and not its size. The other quantities are unchecked. Measured with Dy alone, in other stacks: about −0.25 V from a 1 nm cap, of which an unknown share reached the interface (Van Elshocht et al., Journal of Vacuum Science and Technology B 27, 209, 2009). No measured shift was compared for Ge.", "limits": "There is no silicon channel, gate metal or fixed charge, and the layer was put at the interface by hand. The potentials have no explicit long-range electrostatics. PET-MAD's energies favour large dipoles more than r²SCAN's do, so it probably exaggerates differences between layers. The slab's free faces can set its gap. The melt's height is fixed by an assumed volume for each oxide, which the added thickness mostly repeats.", "note": "This is one small glass. Its step scatters from glass to glass by 0.6 to 1.2 V, depending on the layer, so only the mean of many is a prediction. A state's shares are as our DFT code divides it among the atoms, and another division would give other shares.", "caution": "Some of these results are doubtful; see the notes after them.", "zero_of_the_shifts": "The blank only adds HfO₂ to HfO₂, which should shift nothing, yet its vacuum step lies 0.26 ± 0.05 V from that of the stack with no layer, for an unknown cause. So the zero of these shifts is unsure by about that much, and those from the blank were mostly more negative than the measured ones. This layer's mean shift is negative from the blank and positive from the stack with no layer, so the calculation doesn't show which way it moves a threshold.", "threshold_shift_of_all_cells_V": {"mean": -0.14, "standard_error": 0.072, "cells": 127, "mean_from_the_stack_with_no_layer": 0.128}, "r2SCAN": {"vacuum_step_hafnia_less_silica_eV": -1.87, "slab_gap_eV": 4.033, "highest_filled_state_shares": {"Si": 0.0, "O": 0.94, "Hf": 0.06, "Ge": 0.0, "Dy": 0.0}, "lowest_empty_state_shares": {"Si": 0.0, "O": 0.38, "Hf": 0.61, "Ge": 0.0, "Dy": 0.0}, "threshold_shift_V": -0.213, "largest_force_left_eV_per_angstrom": 0.1, "dopants": {"Dy": {"effective_coordination_number": 5.23, "oxygen_bond_angstrom": 2.268, "share_of_its_oxygens_on_Si": 0.31, "share_of_its_oxygens_on_Hf": 0.77}, "Ge": {"effective_coordination_number": 4.1, "oxygen_bond_angstrom": 1.774, "share_of_its_oxygens_on_Si": 0.35, "share_of_its_oxygens_on_Hf": 0.61}}, "Si_O_Si_bridges": 41, "oxygens_on_one_Si": 14, "O_O_bonds": 0}, "structure_from_the_learned_potentials": {"cell_angstrom": [10.5, 10.5, 29.0], "elements": "Si Si Si O O Si O Si O O O O O Si O Si O Si O O O Si O O Si O O O O O Si Si Si O Si Si O Si O O O O Si O Si O O O O O Si Si O O O Si Si O O O Si O O Si O O O O O O O O Hf O O O Hf O O O O O O O O O O O Hf Hf O O O O Hf O Hf Hf Hf Hf Hf O O O O Hf O Hf O Hf Hf O O O O Hf O O Hf O Hf Hf Hf O O Hf Hf O Hf Hf O O O O Hf O O O O O O O O O O O O O Ge O Ge O Dy Ge Dy O O O Ge Ge O O O Ge O O O", "tags": "10000010011110101010001000001111110011000001101000111111111011110110100012221221221222211111122111212121121212221121112221122111221221211122122111111111111111111111111", "positions_angstrom": [[1.615, 6.692, 11.118], [4.351, 6.326, 8.74], [2.448, 8.462, 7.891], [2.838, 4.144, 6.051], [7.627, 9.33, 5.193], [5.653, 1.527, 7.64], [5.136, 0.812, 8.971], [7.677, 0.293, 5.887], [6.146, 0.677, 6.321], [3.444, 2.233, 12.465], [3.951, 6.812, 16.259], [4.347, 6.48, 10.382], [2.646, 7.876, 11.514], [7.079, 5.138, 5.993], [7.39, 9.72, 11.287], [1.261, 4.443, 6.301], [1.888, 3.095, 10.237], [0.442, 7.311, 6.242], [5.377, 0.417, 12.91], [1.574, 8.473, 6.507], [0.241, 3.421, 5.499], [9.214, 2.897, 5.816], [9.122, 5.998, 12.141], [8.537, 1.519, 5.157], [8.112, 7.9, 5.823], [5.745, 7.101, 8.581], [7.882, 7.853, 7.444], [10.353, 6.924, 7.692], [10.081, 4.465, 10.116], [9.986, 9.954, 11.526], [10.394, 7.871, 9.106], [8.779, 10.028, 10.468], [7.019, 4.036, 12.819], [0.161, 7.154, 10.545], [7.291, 6.694, 8.433], [4.309, 4.074, 6.729], [5.28, 8.056, 12.474], [5.419, 6.307, 16.752], [3.362, 9.729, 8.239], [4.557, 2.524, 7.042], [8.149, 4.062, 5.432], [8.451, 0.153, 7.305], [8.473, 1.536, 8.174], [9.148, 8.862, 9.381], [3.971, 10.396, 9.549], [7.405, 5.312, 7.585], [1.31, 8.644, 9.013], [3.285, 7.091, 7.805], [7.002, 2.208, 8.243], [9.685, 7.836, 5.389], [4.258, 7.873, 11.229], [8.778, 5.183, 10.777], [8.051, 6.279, 9.806], [2.016, 5.632, 9.943], [7.847, 4.002, 11.403], [0.017, 0.393, 12.714], [4.874, 1.941, 13.209], [8.83, 0.97, 9.673], [9.057, 5.409, 16.539], [4.376, 4.826, 8.164], [2.338, 1.93, 11.303], [5.845, 3.012, 12.488], [7.103, 9.017, 14.252], [1.107, 4.336, 9.533], [0.984, 4.418, 7.92], [2.904, 0.723, 10.394], [10.13, 8.422, 19.902], [9.368, 2.627, 7.414], [9.201, 1.25, 13.231], [7.318, 6.586, 5.259], [1.026, 5.926, 5.663], [5.529, 4.662, 5.804], [6.392, 2.827, 16.151], [3.766, 6.413, 22.021], [6.253, 1.167, 23.78], [3.766, 9.913, 22.022], [6.297, 2.939, 19.609], [6.295, 6.414, 21.823], [1.048, 6.409, 21.844], [5.231, 4.562, 20.273], [6.252, 4.665, 23.777], [3.454, 1.16, 23.841], [2.532, 4.613, 20.044], [8.693, 8.161, 23.843], [1.008, 4.66, 23.8], [6.253, 8.17, 23.773], [9.022, 2.906, 22.029], [8.227, 6.76, 18.858], [3.549, 1.173, 17.857], [0.443, 6.329, 16.234], [5.23, 2.531, 17.784], [0.626, 10.083, 13.922], [9.752, 8.135, 16.812], [6.295, 9.92, 21.819], [2.305, 6.41, 23.424], [4.459, 9.457, 15.499], [1.546, 6.241, 19.875], [9.141, 4.761, 18.454], [10.14, 1.158, 22.323], [6.336, 9.66, 16.16], [7.546, 9.912, 23.408], [7.865, 9.575, 18.312], [1.049, 9.912, 21.843], [7.891, 3.017, 17.846], [10.422, 4.615, 20.194], [2.304, 2.909, 23.423], [9.998, 6.583, 14.448], [10.137, 4.658, 22.326], [5.253, 10.263, 17.888], [7.546, 6.411, 23.41], [2.304, 9.911, 23.424], [9.022, 9.909, 22.027], [2.29, 8.094, 19.776], [5.066, 1.206, 20.15], [6.297, 2.91, 21.821], [9.12, 1.326, 18.524], [10.493, 10.398, 18.057], [7.581, 1.227, 19.773], [7.545, 2.908, 23.41], [3.453, 8.161, 23.84], [4.884, 4.663, 22.304], [1.402, 2.998, 19.751], [6.41, 6.236, 19.796], [1.05, 2.905, 21.841], [3.768, 2.912, 22.025], [6.24, 10.075, 19.652], [1.291, 9.786, 19.606], [2.631, 9.648, 17.544], [4.883, 8.164, 22.302], [4.885, 1.163, 22.303], [10.324, 1.311, 20.169], [1.009, 8.162, 23.801], [8.692, 4.658, 23.841], [10.492, 2.998, 18.136], [10.138, 8.161, 22.326], [5.213, 6.096, 18.298], [6.119, 5.01, 16.061], [1.276, 4.514, 15.946], [1.009, 1.162, 23.8], [8.695, 1.157, 23.842], [10.45, 3.795, 13.495], [9.023, 6.41, 22.031], [3.452, 4.662, 23.838], [7.182, 0.966, 16.113], [1.017, 1.484, 12.074], [1.461, 5.856, 12.5], [4.615, 9.197, 10.386], [2.401, 1.02, 19.519], [10.421, 5.492, 13.163], [0.456, 6.082, 18.224], [3.308, 8.446, 16.341], [2.132, 1.352, 16.281], [7.746, 6.506, 14.904], [6.354, 9.467, 12.709], [0.717, 10.006, 15.995], [4.988, 2.28, 14.809], [7.656, 4.538, 19.801], [6.721, 5.493, 13.354], [9.425, 2.614, 14.265], [1.235, 2.898, 16.62], [5.653, 8.189, 20.132], [6.484, 7.559, 16.448], [2.503, 3.028, 17.966], [9.082, 8.258, 18.431], [1.714, 7.975, 15.762], [10.199, 2.07, 15.758], [7.792, 3.355, 14.276]]}, "structure_after_r2SCAN": {"cell_angstrom": [10.5, 10.5, 29.0], "elements": "Si Si Si O O Si O Si O O O O O Si O Si O Si O O O Si O O Si O O O O O Si Si Si O Si Si O Si O O O O Si O Si O O O O O Si Si O O O Si Si O O O Si O O Si O O O O O O O O Hf O O O Hf O O O O O O O O O O O Hf Hf O O O O Hf O Hf Hf Hf Hf Hf O O O O Hf O Hf O Hf Hf O O O O Hf O O Hf O Hf Hf Hf O O Hf Hf O Hf Hf O O O O Hf O O O O O O O O O O O O O Ge O Ge O Dy Ge Dy O O O Ge Ge O O O Ge O O O", "tags": "10000010011110101010001000001111110011000001101000111111111011110110100012221221221222211111122111212121121212221121112221122111221221211122122111111111111111111111111", "positions_angstrom": [[1.514, 6.66, 11.207], [4.351, 6.326, 8.74], [2.448, 8.462, 7.891], [2.838, 4.144, 6.051], [7.627, 9.33, 5.193], [5.653, 1.527, 7.64], [5.115, 0.82, 8.98], [7.677, 0.293, 5.887], [6.146, 0.677, 6.321], [3.156, 2.219, 12.447], [3.469, 7.049, 15.985], [4.312, 6.479, 10.375], [2.602, 7.797, 11.599], [7.079, 5.138, 5.993], [7.286, 9.717, 11.2], [1.261, 4.443, 6.301], [1.837, 3.051, 10.098], [0.442, 7.311, 6.242], [5.21, 0.518, 12.63], [1.574, 8.473, 6.507], [0.241, 3.421, 5.499], [9.214, 2.897, 5.816], [8.984, 5.945, 12.05], [8.537, 1.519, 5.157], [8.112, 7.9, 5.823], [5.745, 7.101, 8.581], [7.882, 7.853, 7.444], [10.353, 6.924, 7.692], [9.991, 4.396, 10.077], [9.841, 9.892, 11.583], [10.394, 7.864, 9.112], [8.717, 10.007, 10.441], [6.748, 4.095, 12.665], [0.11, 7.163, 10.564], [7.291, 6.694, 8.433], [4.309, 4.074, 6.729], [5.235, 8.09, 12.482], [4.915, 6.509, 16.489], [3.362, 9.729, 8.239], [4.557, 2.524, 7.042], [8.149, 4.062, 5.432], [8.451, 0.153, 7.305], [8.473, 1.536, 8.174], [9.148, 8.865, 9.359], [3.941, 10.404, 9.553], [7.405, 5.312, 7.585], [1.324, 8.613, 9.031], [3.285, 7.091, 7.805], [7.002, 2.208, 8.243], [9.685, 7.836, 5.389], [4.193, 7.85, 11.25], [8.676, 5.106, 10.717], [8.032, 6.277, 9.79], [1.931, 5.578, 10.064], [7.659, 3.97, 11.302], [-0.15, 0.488, 12.639], [4.639, 1.98, 13.059], [8.816, 0.962, 9.672], [8.475, 5.693, 16.4], [4.376, 4.826, 8.164], [2.163, 1.905, 11.201], [5.5, 3.151, 12.352], [6.867, 9.323, 14.232], [1.034, 4.326, 9.524], [0.984, 4.418, 7.92], [2.825, 0.689, 10.375], [9.332, 8.672, 19.812], [9.368, 2.627, 7.414], [8.981, 1.284, 13.136], [7.318, 6.586, 5.259], [1.026, 5.926, 5.663], [5.529, 4.662, 5.804], [5.923, 3.078, 16.055], [2.943, 6.69, 21.875], [5.431, 1.444, 23.634], [2.944, 10.189, 21.877], [5.564, 3.246, 19.468], [5.473, 6.69, 21.677], [0.226, 6.686, 21.698], [4.461, 4.85, 20.117], [5.43, 4.941, 23.631], [2.631, 1.436, 23.695], [1.762, 4.934, 19.989], [7.87, 8.438, 23.697], [0.185, 4.936, 23.654], [5.43, 8.446, 23.627], [8.2, 3.183, 21.883], [7.524, 6.984, 18.718], [2.96, 1.42, 17.816], [-0.101, 6.607, 16.172], [4.639, 2.809, 17.589], [0.579, 10.346, 13.875], [9.159, 8.373, 16.696], [5.472, 10.197, 21.673], [1.482, 6.687, 23.278], [4.107, 9.624, 15.271], [0.83, 6.594, 19.781], [8.454, 5.056, 18.336], [9.318, 1.435, 22.178], [5.916, 9.872, 16.088], [6.723, 10.188, 23.262], [7.138, 9.714, 18.145], [0.227, 10.188, 21.697], [7.277, 3.41, 17.657], [9.658, 4.875, 20.07], [1.482, 3.185, 23.277], [9.588, 6.73, 14.327], [9.315, 4.934, 22.18], [4.688, 10.56, 17.695], [6.723, 6.688, 23.264], [1.482, 10.187, 23.278], [8.2, 10.186, 21.881], [1.487, 8.478, 19.647], [4.304, 1.47, 19.946], [5.475, 3.186, 21.675], [8.328, 1.586, 18.121], [9.791, 10.666, 17.896], [6.85, 1.517, 19.473], [6.723, 3.184, 23.264], [2.63, 8.437, 23.694], [4.061, 4.939, 22.158], [0.683, 3.281, 19.648], [5.679, 6.501, 19.642], [0.227, 3.181, 21.695], [2.946, 3.188, 21.879], [5.55, 10.344, 19.488], [0.412, 10.19, 19.574], [2.196, 9.952, 17.222], [4.06, 8.441, 22.156], [4.063, 1.439, 22.158], [9.565, 1.489, 20.033], [0.186, 8.438, 23.655], [7.869, 4.934, 23.695], [9.843, 3.26, 18.011], [9.316, 8.437, 22.18], [4.693, 6.207, 18.019], [5.617, 5.21, 15.785], [0.694, 4.776, 15.909], [0.187, 1.439, 23.655], [7.873, 1.434, 23.696], [10.164, 3.831, 13.504], [8.2, 6.687, 21.885], [2.629, 4.939, 23.693], [6.925, 1.207, 16.359], [0.741, 1.555, 11.831], [1.265, 5.895, 12.62], [4.525, 9.183, 10.406], [1.675, 1.263, 19.403], [10.187, 5.538, 13.197], [-0.236, 6.362, 18.15], [2.849, 8.703, 16.065], [1.602, 1.674, 16.215], [7.326, 6.727, 14.724], [6.213, 9.588, 12.602], [0.28, 10.281, 15.939], [4.772, 2.197, 14.671], [6.917, 4.8, 19.679], [6.5, 5.573, 13.152], [9.05, 2.671, 14.161], [0.656, 3.166, 16.592], [4.924, 8.448, 19.938], [5.991, 7.762, 16.265], [1.898, 3.306, 17.959], [8.406, 8.46, 18.284], [1.196, 8.19, 15.687], [9.644, 2.214, 15.749], [7.417, 3.377, 14.124]]}, "notes_on_the_results": {"known_limit": "Where our DFT code holds a lanthanide's 4f shell in the core, it uses pslibrary's PAW files with an added f projector. That projector was set by agreement with VASP, so a repeat in VASP isn't wholly independent. "}, "run_times": ["melt and quench of 2 cells with the learned potential PET-MAD, 64 runs (167 atoms): 2,056 to 4,812 s each on 4 vCPUs (AMD EPYC, Intel Xeon).", "r²SCAN relaxation in our DFT code, 127 runs (167 atoms): 103 to 2,742 s each on 16 vCPUs (AMD EPYC, Intel Xeon).", "HSE06 single point in our DFT code, 4 runs (167 atoms): 572 to 2,752 s each on 16 vCPUs (AMD EPYC, Intel Xeon)."]}